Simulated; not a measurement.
{"formula": "PaZrI4", "space_group": "Cm", "property": "band gap", "method": {"name": "HSE06, without phonons or spin–orbit coupling", "program": "dft", "known_error": "We have no test on such magnets, and in our tests on four magnetic dioxides of actinides HSE06 missed the measured gap by 0.3 eV on average."}, "notes": ["Whether the gap is direct is judged in the zone of the magnetic cell, which is twice as large as the crystal's primitive cell and folds its bands.", "Spin–orbit coupling, which is left out, splits a partly filled f shell, and may change this gap markedly.", "The remaining notes are on the crystal's structure and ground state.", "Few compounds of Pa have been made, so a missing competing phase is likelier than usual.", "A partly filled 5f shell has several states in r²SCAN, and a calculation can end in one that is up to 0.1 eV per atom above the lowest, with another gap and another ranking of the magnetic orders.", "r²SCAN puts the filled 5f levels of protactinium too high and the empty ones too low, so the real gap may be much wider than r²SCAN's, as it was by 1.5 to 2 eV in our tests of three dioxides.", "r²SCAN+rVV10 can choose the wrong magnetic order, or give one to a crystal that really has none."], "caution": "Some of these results are doubtful; see the notes after them.", "structure": {"cell": {"a": 15.612, "b": 3.82, "c": 7.017, "beta": 101.42}, "sites": [["Pa", "2a", 0, 0, 0], ["Zr", "2a", 0.4928, 0, 0.6072], ["I", "2a", 0.1091, 0, 0.4349], ["I", "2a", 0.3753, 0, 0.1766], ["I", "2a", 0.6463, 0, 0.9275], ["I", "2a", 0.8512, 0, 0.6412]], "relaxed_in": "r²SCAN+rVV10", "starting_structure": "a calculated one from the Alexandria database"}, "values": {"band_gap_eV": 0.9, "gap_type": "indirect, but nearly direct", "least_direct_gap_eV": 0.92, "band_gap_with_spin_orbit_eV": null}, "ground_state": {"method": "r²SCAN+rVV10", "program": "dft", "energy_above_hull_meV_per_atom": 67, "band_gap_eV": 0.32, "band_gap_with_spin_orbit_eV": 0.26, "magnetic_order": "antiferromagnetic"}, "notes_on_the_results": {"notes": ["HSE06's state is the lower of two that were found with the d or f orbitals filled differently, by 24 meV per atom.", "HSE06 with spin–orbit coupling isn't set up here for magnets. The change that the coupling makes in r²SCAN+rVV10 would leave a gap of 0.83 eV, but what it does to this partly filled shell there needn't hold in HSE06.", "The remaining notes are on the crystal's structure and ground state.", "The ground state's moments on protactinium are the spins alone, without the orbital moments that spin–orbit coupling brings. The real moments on protactinium, and their order, may be quite different, or they may vanish."]}, "run_times": {"this_property": ["HSE06 single point with band energies (12 atoms, 24 k-points, bands at 2 k-points, spin-polarised): 11 min on 16 vCPUs (Intel Xeon).", "HSE06 single point with band energies (12 atoms, 24 k-points, bands at 2 k-points, spin-polarised): 15 min on 32 vCPUs (Intel Xeon).", "PBEsol+U single point, 2 runs (12 atoms, 12 k-points, spin-polarised): 18 to 37 s each on 4 vCPUs (Intel Xeon).", "PBEsol+U search for the lowest filling of the orbitals (12 atoms, 12 k-points, spin-polarised, light settings): 55 s on 4 vCPUs (Intel Xeon).", "Together these used 11 vCPU-hours."]}}